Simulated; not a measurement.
{"material": "amorphous Mg₅₀Si₅₀ oxynitride with 40% N", "nominal_atomic_percent": {"Mg": 22.22, "N": 22.22, "O": 33.33, "Si": 22.22}, "how_its_cells_were_made": "The learned potential PET-MAD-S 1.6 cooled 6 melts of about 99 atoms (starting temperature 3700 to 4000 K) at 82 to 87 K/ps, with its pressure corrected to DFT's, to 45% of their starting temperature, and then to 300 K in a few ps. VASP, in r²SCAN+rVV10 without spin, then relaxed each glass's atoms and volume at 0 K. Springs kept the hot anions from pairing. So fast a quench leaves more disorder than a real glass has, and the composition may really crystallise or unmix.", "cell": "Number 3 of 6. One cell's values scatter about the glass's.", "atoms_in_the_cell": {"Mg": 22, "N": 22, "O": 33, "Si": 22}, "structure": {"method": "A learned potential's quench, last relaxed in r²SCAN+rVV10 by our DFT code.", "cubic_cell_side_angstrom": 10.51, "positions_angstrom": {"Mg": [[7.06, 9.07, 6.16], [1.18, 7.15, 1.98], [3.03, 5.67, 3.94], [2.41, 5.1, 0.3], [5.6, 2.93, 4.23], [4.06, 7.97, 0.67], [9.79, 2.41, 0.46], [4.05, 1.5, 9.4], [0.95, 1.04, 4.43], [10.32, 3.7, 5.46], [7.31, 8.54, 2.97], [9.22, 0.43, 8.13], [0.49, 8.61, 6.84], [9.49, 3.68, 8.53], [10.01, 8.62, 4.07], [5.63, 6.18, 6.14], [7.76, 3.53, 1.69], [2.62, 10.39, 6.81], [2.62, 6.82, 7.94], [5.78, 5.82, 1.78], [7.66, 7.52, 8.53], [6.9, 2.39, 9.17]], "N": [[9.28, 8.18, 9.77], [4.12, 7.67, 9.04], [7.82, 6.54, 3.84], [10.3, 10.14, 1.38], [3.12, 3.78, 6.53], [5.8, 1.38, 0.36], [0.81, 10.36, 7.9], [1.35, 3.56, 4.22], [0.96, 3.16, 1.33], [9.61, 7.69, 2.17], [5.91, 4.08, 6.03], [1.95, 0.77, 0.03], [7.8, 9.76, 1.27], [8.21, 3.55, 10.21], [7.78, 5.63, 1.32], [6.67, 6.0, 9.33], [8.64, 10.3, 3.8], [2.16, 0.77, 2.53], [0.96, 9.64, 4.97], [3.6, 9.33, 4.02], [3.02, 1.38, 5.09], [4.32, 5.82, 0.41]], "O": [[2.6, 8.2, 6.37], [8.59, 4.69, 5.71], [7.64, 0.48, 9.32], [1.82, 7.25, 3.92], [9.88, 1.83, 5.21], [9.29, 5.65, 9.18], [5.33, 7.82, 2.35], [0.7, 7.16, 8.12], [4.82, 1.22, 3.03], [0.46, 3.77, 7.25], [6.3, 8.84, 7.85], [10.26, 1.87, 9.21], [9.94, 4.93, 2.85], [7.39, 6.99, 6.49], [3.64, 2.68, 1.06], [4.54, 6.79, 4.64], [9.77, 7.32, 5.6], [2.25, 8.72, 1.27], [4.6, 5.5, 7.81], [8.74, 1.88, 2.02], [5.59, 9.36, 10.27], [8.3, 0.03, 6.42], [0.86, 6.45, 0.16], [2.27, 2.19, 8.48], [4.1, 10.38, 8.24], [2.27, 4.83, 8.87], [5.09, 2.88, 8.41], [8.03, 2.83, 7.49], [6.17, 8.93, 4.52], [2.03, 5.34, 2.28], [3.92, 3.86, 4.02], [7.4, 2.21, 4.98], [5.95, 3.4, 2.31]], "Si": [[4.71, 3.93, 7.24], [0.93, 4.2, 2.69], [1.97, 3.69, 7.81], [9.28, 8.77, 0.83], [8.88, 0.29, 2.22], [5.1, 2.16, 1.64], [4.99, 6.18, 9.41], [2.15, 2.0, 1.27], [8.57, 0.91, 5.08], [2.21, 8.56, 4.8], [7.47, 3.48, 6.14], [4.96, 9.08, 8.72], [4.88, 8.21, 3.89], [8.45, 6.41, 5.38], [2.84, 3.09, 4.95], [1.52, 10.15, 1.3], [1.15, 1.02, 8.99], [8.82, 6.18, 2.51], [7.91, 5.22, 10.16], [3.46, 0.49, 3.69], [10.4, 6.9, 9.48], [6.75, 10.5, 0.07]]}}, "density": {"method": "The volume that VASP's r²SCAN+rVV10 gave after the learned potential's quench.", "known_error": "It was 4% from the measured density (root mean square) in 45 oxide glasses and dense films.", "g_per_cm3": 2.84}, "thermal_conductivity": {"method": "Calculated by the harmonic theory of Allen and Feldman, in r²SCAN+rVV10 without spin, by our plane-wave PAW DFT code. That relaxed the cell's atoms again at its volume, to 0.003 eV/Å, and found its force constants by perturbation theory, at 500 eV and Γ. They were interpolated to 4×4×4 wavevectors, with the long-ranged forces of the Born charges. A mode's diffusivity sums its couplings to the others by the heat flux, and we gave that sum's delta function a Gaussian's standard deviation of 1.5 meV, which is four spacings of the lower half of the modes. The modes have Bose–Einstein statistics, and the structure is frozen at every temperature. Anharmonicity, the long free paths of sound waves, any electrons' heat and a film's interfaces are left out.", "known_error": "It usually reads low, and it failed its check on films. For about 55 bulk oxide glasses at room temperature, it gave a median 0.8 of the measured value, and 0.65 to 1.1 for eight in ten. About a quarter of those were measured as diffusivities, which we multiplied by our own heat capacities. For 19 oxide and nitride films the median was 0.8 too, but that range was 0.5 to 1.6, and it predicted the changes between one laboratory's films no better than assuming none. In–Zn and In–Ga–Zn oxides read 0.45 to 0.75, and no oxide of Hf or Zr could be checked. Other temperatures are nearly unchecked, and the cold values can be much lower still, as Si₃N₄'s was at 100 K.", "at_300_k_w_per_m_k": 1.23, "along_x_y_and_z_at_300_k_w_per_m_k": [1.34, 1.18, 1.18], "by_temperature_w_per_m_k": {"100 K": 0.539, "150 K": 0.812, "200 K": 1.0, "250 K": 1.14, "300 K": 1.23, "400 K": 1.36, "500 K": 1.43, "600 K": 1.47}}, "dielectric_response": {"method": "Perturbation theory in r²SCAN+rVV10 by our DFT code, on a shifted 2×2×2 mesh, with the ions' part from the harmonic modes at Γ. One soft mode can dominate that part in a cell.", "known_error": "These weren't themselves checked against measurements. In 356 oxide cells both constants were a median 2% above those of a method in VASP, whose static constant erred by about 25% against measured oxides. That one was 1.6 to 1.8 times too high for five of nine films with much La or Zr, and only 0.4 to 0.6 of the four highest measured constants, those of Nb₂O₅, SrTa₂O₆, LaLuO₃ and a bismuth borate.", "electronic_dielectric_constant": 3.12, "static_dielectric_constant": 8.48, "mean_born_charges_e": {"Mg": 2.03, "N": -2.21, "O": -1.88, "Si": 3.0}}, "run_times": ["r²SCAN+rVV10 relaxation, perturbation theory with a field and Allen–Feldman sums in our DFT code (99 atoms): 458 s on 16 vCPUs (AMD EPYC)."]}